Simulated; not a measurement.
{"formula": "LiTh2Ir4Si3", "space_group": "P-4m2", "property": "orbital make-up of the electronic states", "method": {"name": "r²SCAN, with Löwdin's projections of the states", "program": "our DFT code", "known_error": "In our tests on 61 crystals, our DFT code and VASP agreed within 0.05 eV on a centre and 1 point on a share nine times in ten, but another choice of orbitals often changes a share by 10 to 60% of itself, and typically moves a centre by 0.1 eV, or by 0.3 for an early metal's d and 0.7 for a metal's p."}, "notes": ["Our DFT code projects the states on free atoms' orbitals, made orthogonal by Löwdin's method, and our own script averages over energy, so counts and shares are approximate.", "A shell's centre is the mean energy of the middle 80% of its filled states, over all its element's atoms, and its marks are the means around their 10% and 90% points. Its count includes its share of the bonds, so a formally empty shell has one too.", "Energies are from the Fermi level, and states are counted down to −12 eV, or −17 for Th 6d and Si 3p. A shell may have gaps between its marks, so its centre is a mean and needn't be a level. Weight in a distant band can pull a mark far out, and the centre too.", "Densities of states are of both spins, and are converged to about 5%, except beside narrow peaks and in dips. Those at the Fermi level are averaged over about 0.1 eV, so beside a steep edge they take in its tail.", "The rest of the states lies in shells that aren't named, such as most elements' outer s, or in no orbital, as between the atoms. Most metals' empty p shells aren't projected on, so their neighbours' counts and shares take in part of that weight.", "The d shell of Th is wide enough to take in part of the neighbours' states, so its weight in the filled states and at the Fermi level can be too high.", "The f shell of Th is empty in the free atom, so its count is mixed in from other states, and its weight in the filled states and at the Fermi level depends much on the projection.", "These states are calculated without spin–orbit coupling, which would split Ir 5d, Th 5f and Th 6d."], "values": {"filled_shells": {"Th 6d": {"electrons_per_atom": 2.7, "centre_eV": -3.19, "lower_mark_eV": -7.6, "upper_mark_eV": -0.4}, "Th 5f": {"electrons_per_atom": 0.6, "centre_eV": -2.24, "lower_mark_eV": -5.0, "upper_mark_eV": -0.3}, "Ir 5d": {"electrons_per_atom": 8.1, "centre_eV": -3.32, "lower_mark_eV": -5.7, "upper_mark_eV": -1.6}, "Si 3p": {"electrons_per_atom": 2.8, "centre_eV": -4.06, "lower_mark_eV": -6.3, "upper_mark_eV": -0.7}}, "states_at_the_fermi_level_per_eV_per_atom": 0.55, "mean_states_per_eV_per_atom_in_ranges_from_the_fermi_level": {"−1.5 to 0 eV": 0.46, "−0.3 to 0 eV": 0.55, "0 to 0.3 eV": 0.49, "0 to 1.5 eV": 0.5}, "shares_at_the_fermi_level_percent": {"Th 6d": 29, "Ir 5d": 25, "Si 3p": 20, "Th 5f": 10, "the rest": 16}, "states_at_the_fermi_level_per_eV_per_atom_of_its_element": {"Th 6d": 0.79, "Th 5f": 0.28, "Ir 5d": 0.34, "Si 3p": 0.37}}, "structure": {"cell": {"a": 4.121, "c": 10.144}, "sites": [["Li", "1a", 0, 0, 0], ["Th", "2g", 0, 0.5, 0.2412], ["Ir", "1c", 0.5, 0.5, 0.5], ["Ir", "1d", 0, 0, 0.5], ["Ir", "2g", 0, 0.5, 0.861], ["Si", "1b", 0.5, 0.5, 0], ["Si", "2g", 0, 0.5, 0.6267]], "relaxed_in": "r²SCAN", "starting_structure": "a calculated one from the Alexandria database"}, "ground_state": {"method": "r²SCAN", "program": "our DFT code", "energy_above_hull_meV_per_atom": 1, "magnetic_order": "none"}, "notes_on_the_results": {"notes": ["Within 1.5 eV of the Fermi level the density of states, per eV and atom and averaged over about 0.1 eV, is highest (0.69) at −0.30 eV. It stays above half of that from −1.13 to +0.47 eV. Within 1.5 eV of the Fermi level it is lowest (0.28) at +0.55 eV."]}, "run_times": {"this_property": ["Our DFT code, r²SCAN single point with density of states (10 atoms, 324 k-points, 1,792-point k-mesh for the density of states): 54 s on 16 vCPUs (Intel Xeon)."]}}